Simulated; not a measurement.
{"formula": "AgCuGeSe3", "space_group": "Cc", "property": "lattice thermal conductivity", "of": {"temperature_K": 300}, "method": {"name": "the phonons' Boltzmann equation with three-phonon, four-phonon and isotope scattering but none by electrons, and wave-like tunnelling between branches, on forces from r²SCAN", "program": "The DFT code, phono3py 4.13 and FourPhonon 1.3, with our own scripts for the force constants", "known_error": "In our test of r²SCAN near 300 K on 7 crystals with such strongly damped phonons, it was typically a factor of 1.4 from the measured value, and mostly too low. None of those was a metal or a magnet, or held hydrogen."}, "notes": ["Ag and Cu are ordered here on sites with like surroundings, over which a real sample may mix them at random. The conductivity is the ordered model's. Scattering by disorder is left out, so the disordered alloy's may be several times lower, above all where it mixes unlike masses.", "The conductivity is a mean over directions, for the perfect lattice as it is at 0 K, whether or not that survives to this temperature.", "The force constants were fitted to the forces in 142 randomly displaced supercells, without the long-range forces of Born charges, for which the crystal's gap in r²SCAN is too narrow.", "The strongest bonds set the cubic forces' share, which says little of a loosely held atom.", "The carriers' medians are weighted by the heat that each mode carries, and that of the free path needn't be the product of the other two. These medians follow whichever modes still carry the heat, so more scattering can raise them.", "Branches are counted from the lowest at each wavevector.", "The phonons' mesh has 810 wavevectors, and a listed mode's share of the heat is that of all its equivalent wavevectors together. The modes nearest Γ also stand for the longer waves that the mesh misses, so their shares, and those of the lowest frequencies, depend on the mesh. The four-phonon rates are sampled at random, so the lifetime and share of a mode that is scattered mostly that way can be far off.", "Tunnelling between branches is in the conductivity, and is left out of the shares of the heat and of the medians.", "As calculated, the crystal has no gap, or one of under 0.1 eV. Heat that electrons carry, which is most of a good metal's, is left out, and so is their scattering of phonons.", "An element's sites are numbered in the order in which the structure lists them.", "The heat capacity and the diffusivity too are the vibrations' alone.", "Wavevectors q are in the reciprocal axes of the conventional cell. After ≡ comes the shortest equivalent one.", "The remaining notes are on the crystal's structure and ground state.", "r²SCAN puts Cu's and Ag's filled d levels too high, so such a compound's gap is typically 0.6 to 1.1 eV too narrow, and can close."], "caution": "Some of these results are doubtful; see the notes after them.", "values": {"conductivity_W_per_m_K": 1.1, "conductivity_by_axis_W_per_m_K": null, "principal_conductivities_W_per_m_K": null, "isotopically_pure_conductivity_W_per_m_K": 1.1, "conductivity_in_100_nm_grains_W_per_m_K": 0.71, "frequency_below_which_heat_is_carried_in_100_nm_grains_cm-1": {"50%": 29, "90%": 91}, "percent_of_heat_by_the_lowest_three_branches_in_100_nm_grains": 60, "lattice_thermal_diffusivity_mm2_per_s": 0.63, "isochoric_heat_capacity_MJ_per_m3_K": 1.68, "heat_carriers": {"median_free_path_nm": 52, "median_speed_km_per_s": 1.8, "median_lifetime_ps": 28, "percent_of_heat_capacity_that_carries_half_the_heat": 0.24}, "frequency_below_which_heat_is_carried_cm-1": {"50%": 23, "90%": 77}, "percent_of_heat_by_frequency_cm-1": {"0 to 10": 8, "10 to 20": 32, "20 to 30": 31, "30 to 40": 5, "40 to 50": 6, "50 to 60": 4, "60 to 70": 4, "70 to 80": 2, "80 to 90": 3, "90 to 100": 3, "over 100": 4}, "percent_of_heat_by_branch": {"1": 30, "2": 26, "3": 19, "4": 1, "5": 1, "6": 1, "7 to 36": 22}, "modes_that_carry_the_most_heat": [{"branch": 3, "at": "q = (0, 1/5, 0)", "equivalent_wavevectors": 2, "frequency_cm-1": 23, "speed_km_per_s": 4.0, "lifetime_ps": 50, "percent_of_heat": 5.9}, {"branch": 1, "at": "q = (0, 0, 1/9)", "equivalent_wavevectors": 2, "frequency_cm-1": 9, "speed_km_per_s": 1.7, "lifetime_ps": 180, "percent_of_heat": 3.4}, {"branch": 1, "at": "q = (1/9, 1/5, 0)", "equivalent_wavevectors": 4, "frequency_cm-1": 14, "speed_km_per_s": 2.0, "lifetime_ps": 61, "percent_of_heat": 3.1}, {"branch": 1, "at": "q = (0, 1/5, 1/9)", "equivalent_wavevectors": 4, "frequency_cm-1": 14, "speed_km_per_s": 2.0, "lifetime_ps": 59, "percent_of_heat": 2.9}, {"branch": 3, "at": "q = (0, 0, 1/9)", "equivalent_wavevectors": 2, "frequency_cm-1": 22, "speed_km_per_s": 3.5, "lifetime_ps": 32, "percent_of_heat": 2.7}, {"branch": 2, "at": "q = (0, 1/5, 0)", "equivalent_wavevectors": 2, "frequency_cm-1": 12, "speed_km_per_s": 2.1, "lifetime_ps": 86, "percent_of_heat": 2.7}, {"branch": 3, "at": "q = (1/9, 0, −1/9)", "equivalent_wavevectors": 2, "frequency_cm-1": 23, "speed_km_per_s": 3.5, "lifetime_ps": 30, "percent_of_heat": 2.6}, {"branch": 2, "at": "q = (1/9, 1/5, 0)", "equivalent_wavevectors": 4, "frequency_cm-1": 17, "speed_km_per_s": 2.0, "lifetime_ps": 48, "percent_of_heat": 2.2}], "heat_capacity_weighted_anharmonic_linewidth_percent_of_frequency": 5.5, "cubic_forces_at_classical_thermal_displacements_percent_of_harmonic": 24, "four_phonon_percent_of_heat_carrying_phonons_scattering": 22, "tunnelling_percent_of_conductivity": 13}, "structure": {"cell": {"a": 7.029, "b": 12.172, "c": 7.079, "beta": 111.36}, "sites": [["Ag", "4a", 0, 0.2505, 0], ["Cu", "4a", -0.0023, 0.0849, 0.4864], ["Ge", "4a", 0.0222, 0.417, 0.5151], ["Se", "4a", 0.3703, 0.0724, 0.6349], ["Se", "4a", 0.3823, 0.4305, 0.6252], ["Se", "4a", 0.4028, 0.2474, 0.103]], "relaxed_in": "r²SCAN", "starting_structure": "a calculated one from the Materials Project"}, "ground_state": {"method": "r²SCAN", "program": "dft", "energy_above_hull_meV_per_atom": 20, "magnetic_order": "none"}, "notes_on_the_results": {"notes": ["The direction of the lowest principal value lies 13° from a.", "The values by direction aren't settled, since the mesh of phonons is too coarse for them.", "The conductivity would be 27% higher without four-phonon scattering, and unchanged in the relaxation-time approximation.", "Our own correction for the longest sound waves, which phono3py's mesh samples poorly, gives 17% of the conductivity.", "The grains' walls are taken to scatter every phonon. The conductivity in grains includes 0.14 W/(m K) of tunnelling, which was calculated again with the walls' scattering added to the modes' widths.", "Tunnelling isn't calculated again for the mean values without four-phonon scattering and with one isotope of each element, but is held at 0.13 W/(m K).", "By the fitted force constants, the lowest optical mode at Γ is 33 cm⁻¹, with 49% of its kinetic energy on Ag, 32% on Se (12% on Se3 and 11% on Se2) and 15% on Cu; and the lowest mode of the waves that double the cell, at the zone-boundary point q = (1, 0, 0) ≡ (0, 1, 0), is 25 cm⁻¹, with 68% of its kinetic energy on Ag and 30% on Se (28% on Se3). Under 40 cm⁻¹ the fit can be off by tens of cm⁻¹, and can hide a weak instability. A mode can be low because its atoms are heavy, so these shares needn't show which atom is held most loosely.", "At 300 K its phonons are strongly damped. Heat then also shifts their frequencies, which is left out, and can change the value by a third or more.", "A separate calculation of its harmonic spectrum, by frozen waves, found no imaginary mode at its own wavevectors."]}, "run_times": {"this_property": ["Drawing of randomly displaced supercells: 2 s on 4 vCPUs (Intel Xeon).", "r²SCAN single point, 15 runs: from 4 s to 5 s (both of those: 48 atoms, 18 k-points) on one H100 GPU, summing to 60 s.", "r²SCAN single point, 88 runs: from 18 s (36 atoms, 16 k-points) to 1.7 min (60 atoms, 24 k-points) on 16 vCPUs, summing to 73 min.", "r²SCAN single point, 43 runs: from 59 s (48 atoms, 16 k-points) to 8.3 min (48 atoms, 32 k-points) on 4 vCPUs, summing to 1.7 h.", "phono3py and FourPhonon, phonon Boltzmann transport with three-phonon scattering and randomly sampled four-phonon processes, after a fit of force constants to given forces (12 atoms, 810 three-phonon q-points): 7.8 min on 16 vCPUs (AMD EPYC).", "Together these used 29 vCPU-hours and 60 s of an H100."]}}